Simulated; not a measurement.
{"formula": "Hf3Mo3As2P", "space_group": "P-62m", "property": "orbital make-up of the electronic states", "method": {"name": "r²SCAN, with Löwdin's projections of the states", "program": "our DFT code", "known_error": "In our tests on 61 crystals, our DFT code and VASP agreed within 0.05 eV on a centre and 1 point on a share nine times in ten, but another choice of orbitals often changes a share by 10 to 60% of itself, and typically moves a centre by 0.1 eV, or by 0.3 for an early metal's d and 0.7 for a metal's p."}, "notes": ["Our DFT code projects the states on free atoms' orbitals, made orthogonal by Löwdin's method, and our own script averages over energy, so counts and shares are approximate.", "A shell's centre is the mean energy of the middle 80% of its filled states, over all its element's atoms, and its marks are the means around their 10% and 90% points. Its count includes its share of the bonds, so a formally empty shell has one too.", "Energies are from the Fermi level, and states are counted down to −17 eV. A shell may have gaps between its marks, so its centre is a mean and needn't be a level. Weight in a distant band can pull a mark far out, and the centre too.", "Densities of states are of both spins, and are converged to about 5%, except beside narrow peaks and in dips. Those at the Fermi level are averaged over about 0.1 eV, so beside a steep edge they take in its tail.", "The rest of the states lies in shells that aren't named, such as most elements' outer s, or in no orbital, as between the atoms. Most metals' empty p shells aren't projected on, so their neighbours' counts and shares take in part of that weight.", "These states are calculated without spin–orbit coupling, which would split Hf 5d."], "structure": {"cell": {"a": 7.037, "c": 3.427}, "sites": [["Hf", "3f", 0.3952, 0, 0], ["Mo", "3g", 0.7513, 0, 0.5], ["As", "2d", "1/3", "2/3", 0.5], ["P", "1a", 0, 0, 0]], "relaxed_in": "r²SCAN", "starting_structure": "a calculated one from the Open Quantum Materials Database"}, "values": {"filled_shells": {"Hf 5d": {"electrons_per_atom": 3.1, "centre_eV": -2.79, "lower_mark_eV": -7.8, "upper_mark_eV": -0.7}, "Mo 4d": {"electrons_per_atom": 5.5, "centre_eV": -2.18, "lower_mark_eV": -5.7, "upper_mark_eV": -0.5}, "As 4s": {"electrons_per_atom": 1.4, "centre_eV": -12.32, "lower_mark_eV": -13.1, "upper_mark_eV": -9.6}, "As 4p": {"electrons_per_atom": 3.6, "centre_eV": -4.49, "lower_mark_eV": -6.4, "upper_mark_eV": -1.8}, "P 3p": {"electrons_per_atom": 3.4, "centre_eV": -5.2, "lower_mark_eV": -6.5, "upper_mark_eV": -3.0}}, "states_at_the_fermi_level_per_eV_per_atom": 0.34, "mean_states_per_eV_per_atom_in_ranges_from_the_fermi_level": {"−1.5 to 0 eV": 0.69, "−0.3 to 0 eV": 0.43, "0 to 0.3 eV": 0.29, "0 to 1.5 eV": 0.28}, "shares_at_the_fermi_level_percent": {"Mo 4d": 65, "Hf 5d": 23, "As 4p": 5, "P 3p": 2, "the rest": 6}, "states_at_the_fermi_level_per_eV_per_atom_of_its_element": {"Hf 5d": 0.23, "Mo 4d": 0.67, "As 4s": 0.007, "As 4p": 0.071, "P 3p": 0.047}}, "ground_state": {"method": "r²SCAN", "program": "our DFT code", "energy_above_hull_meV_per_atom": 0, "magnetic_order": "none"}, "notes_on_the_results": {"notes": ["Within 1.5 eV of the Fermi level the density of states, per eV and atom and averaged over about 0.1 eV, is highest (1.22) at −0.70 eV. It stays above half of that from −1.03 to −0.38 eV. Within 1.5 eV of the Fermi level it is lowest (0.075) at +0.50 eV."]}, "run_times": {"this_property": ["Our DFT code, r²SCAN single point with density of states (9 atoms, 360 k-points, 2,299-point k-mesh for the density of states): 31 s on 16 vCPUs (AMD EPYC)."]}}